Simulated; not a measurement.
{"formula": "Cu3PS4", "space_group": "Pmn2_1", "property": "point defect", "of": {"defect": "V on Cu's site", "site": ["Cu", "2a", 0, 0.1514, 0]}, "method": {"name": "HSE06 supercell at one k-point, with the atoms held where r²SCAN left them after a search in PBEsol, and corrected for its size", "program": "VASP 6.6.1, with our DFT code for the band gap and the permittivities, and pydefect 0.10.1 for the correction", "known_error": "Twelve levels of V to Ni in five semiconductors, none an oxide or halide, lay 0.2 eV too near the valence band on average and up to 0.75."}, "notes": ["Where V has a partly filled d or f shell, its levels are less sure, since its structures and spins are r²SCAN's, and a hybrid too can misplace such a shell.", "Only the nearest neighbours are listed, so longer bonds may be left out.", "The remaining notes are on the crystal's structure and ground state.", "r²SCAN puts Cu's and Ag's filled d levels too high, so such a compound's gap is typically 0.6 to 1.1 eV too narrow, and can close."], "caution": "Some of these results are doubtful; see the notes after them.", "values": {"host_band_gap_eV": 2.24, "stable_charges": [1, -1], "transition_levels": [{"charges": "+1/-1", "above_valence_band_eV": 1.53, "below_conduction_band_eV": 0.71}]}, "structure": {"cell": {"a": 7.22, "b": 6.291, "c": 6.038}, "sites": [["Cu", "2a", 0, 0.1514, 0], ["Cu", "4b", 0.2471, 0.3248, 0.4924], ["P", "2a", 0, 0.8256, 0.5027], ["S", "2a", 0, 0.1355, 0.6231], ["S", "2a", 0, 0.8213, 0.158], ["S", "4b", 0.2372, 0.668, 0.6183]], "relaxed_in": "r²SCAN", "starting_structure": "a measured one from the Crystallography Open Database"}, "ground_state": {"method": "r²SCAN", "program": "our DFT code", "energy_above_hull_meV_per_atom": 0, "magnetic_order": "none"}, "notes_on_the_results": {"notes": ["Charges from +4 to −4 were calculated, in a supercell of 64 atoms whose images lie 11.3 Å apart. There, at one mean-value k-point, away from Γ, VASP relaxed 52 defect structures with PBEsol, and then, with r²SCAN, the best at each charge that the defect held. A relaxation stops, often at its first step in the second functional, once it is predicted to gain under 4 meV more in the first or 8 meV in the second, and that gain is counted. One that runs out of steps may have up to 50 meV left. The size correction (after Kumagai and Oba) uses a static permittivity of 9.6 to 10.2 by axis. Of two sites it is on the one that is lowest at a charge of +4, by 0.09 eV in PBEsol. Its other charges were started only there, and on another site its levels may differ.", "VASP then ran HSE06 on seven of the defect's structures and on the perfect cell, with the atoms held. Those are the states that were stable in r²SCAN or might become so, and the hybrid hasn't tested any other charge. The valence-band top is the perfect cell's highest level, moved by r²SCAN's step from its k-point to the true top, and the gap of 2.2 eV is HSE06's by our DFT code.", "As the Fermi level rises through the gap, the defect's charge goes from +1 to −1. (+1/−1) lies 1.53 eV above the valence-band top and 0.71 eV below the conduction-band bottom. It takes more than one electron at once (negative U), and there the charge 0 lies 0.23 eV higher.", "Counting from the valence-band top, the study from r²SCAN's energies, in the same gap, has (+2/+1) at 0.39 eV; (+1/0) at 1.45 eV; (0/−1) at 1.50 eV; (−1/−2) at 2.18 eV.", "At a charge of +1, with three unpaired electrons and 92% of the atoms' spin on one V, it has 4 S at 2.38 to 2.46 Å, where Cu had 4 S at 2.28 to 2.32 Å, and lies 0.3 Å off the site. At a charge of −1, with three unpaired electrons and 89% of the atoms' spin on one V, it has 4 S at 2.27 to 2.45 Å, where Cu had 4 S at 2.28 to 2.32 Å, and lies 0.4 Å off the site, and one S atom has moved 1.3 Å off its site.", "At a charge of −2, HSE06 leaves a force of 1.0 eV/Å, net of any in the perfect cell, on an atom of a localised state that misses being stable by 0.44 eV, so that state might gain up to some tenths of an eV by relaxing."]}, "run_times": {"this_property": ["Our DFT code, r²SCAN single point (16 atoms, 36 k-points): 8 s on 4 vCPUs (AMD EPYC).", "Our DFT code, HSE06 single point with band energies (16 atoms, 54 k-points, bands at 3 k-points): 85 s on 16 vCPUs (AMD EPYC).", "Our DFT code, r²SCAN single point with band energies (16 atoms, 64 k-points, bands at 4 k-points): 13 s on 4 vCPUs (AMD EPYC).", "Our DFT code, r²SCAN DFPT Γ-point phonons, permittivity and Born charges with their ground state (16 atoms, 96 k-points, further k-points of its own for the field's response): 80 s on 16 vCPUs (AMD EPYC).", "pydefect, finite-size charge corrections, 64 runs: 2 to 4 s each on 4 vCPUs, summing to 2.4 min.", "Its runs, timed or not, include those on the perfect crystal, and the semilocal search for the defect's structures."]}}